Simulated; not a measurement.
{"formula": "MnIn5Br8", "space_group": "R3m", "property": "band gap", "method": {"name": "HSE06, without phonons or spin–orbit coupling", "program": "dft", "known_error": "We have no test on such magnets, and in our tests on 44 magnetic insulators of 3d metals HSE06 missed the measured gap by 0.7 eV on average."}, "notes": ["The least direct gap is taken within one spin.", "HSE06's band edges were sought on its k-mesh, at points where the ground state's bands lie at or near their edges, and where its own levels pointed to a narrower gap. So a place that symmetry doesn't fix is usually taken from those bands, and is only rough.", "HSE06 can hold up moments and open a false gap in a compound that is really a metal, as many with one d electron or a mixed valence are.", "HSE06 with spin–orbit coupling isn't set up here for magnets.", "Spin–orbit coupling, which is left out, may change this gap.", "Coordinates of k are in the reciprocal axes of the conventional cell.", "The remaining notes are on the crystal's structure and ground state.", "r²SCAN+U+rVV10 can choose the wrong magnetic order, or give one to a crystal that really has none."], "caution": "The crystal's structure or ground state is in some doubt; see the notes after the results.", "values": {"band_gap_eV": 0.6, "gap_type": "between opposite spins", "valence_top_at": "near k = (0, 0.4, 1.18)", "conduction_bottom_at": "Γ", "least_direct_gap_eV": 1.27, "least_direct_gap_at": "zone-boundary point k = (0, 0, 1.5)", "band_gap_with_spin_orbit_eV": null, "sizes_of_the_largest_moments_within_atomic_spheres_μB": {"Mn": 4.4, "In": 0.24}}, "structure": {"cell": {"a": 9.408, "c": 19.107}, "sites": [["Mn", "3a", 0, 0, 0], ["In", "3a", 0, 0, 0.2132], ["In", "3a", 0, 0, 0.6419], ["In", "9b", 0.1612, 0.8388, 0.4506], ["Br", "3a", 0, 0, 0.3552], ["Br", "3a", 0, 0, 0.8691], ["Br", "9b", 0.1733, 0.8267, 0.2197], ["Br", "9b", 0.1902, 0.8098, 0.7133]], "relaxed_in": "r²SCAN+U+rVV10 (U = 1.7 eV on Mn)", "starting_structure": "a calculated one from the Alexandria database"}, "ground_state": {"method": "r²SCAN+U+rVV10", "program": "dft", "energy_above_hull_meV_per_atom": 131, "band_gap_eV": 0.28, "magnetic_order": "ferromagnetic"}, "notes_on_the_results": {"notes": ["The valence top is in the minority spin, and the conduction bottom in the other.", "The remaining notes are on the crystal's structure and ground state.", "The crystal's relaxation moved far from the starting structure.", "The crystal's relaxation began in space group F-43m with 14 atoms in the primitive cell, and didn't keep that symmetry."]}, "run_times": {"this_property": ["HSE06 single point with band energies, 2 runs (14 atoms, 3×3×3 k-mesh, spin-polarised): 62 s (bands at 3 k-points) and 1.8 min (bands at 4 k-points) on 16 vCPUs.", "HSE06 single point with band energies (14 atoms, 3×3×3 k-mesh, bands at 4 k-points, spin-polarised): 82 s on 32 vCPUs (Intel Xeon).", "PBEsol+U single point, 2 runs (14 atoms, 9 k-points, spin-polarised): 15 s each on 4 vCPUs (Intel Xeon).", "PBEsol+U search for the lowest filling of the orbitals (14 atoms, 9 k-points, spin-polarised, light settings): 17 s on 4 vCPUs (Intel Xeon).", "Together these used 92 vCPU-minutes."]}}